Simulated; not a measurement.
{"formula": "RaMn(CO3)F2", "space_group": "P6_3/m", "property": "magnetocrystalline anisotropy and orbital moments", "method": {"name": "r²SCAN with spin–orbit coupling, in the projected form, by second variation", "program": "dft", "known_error": "On insulators with first-row d³ or high-spin d⁵ ions in our tests, it missed the measured anisotropy by up to 0.35 meV per magnetic atom. On eight of those in the DFT code, second variation missed by up to 0.13 meV, which was half of that crystal's measured value, and gave the wrong sign for one with a tiny anisotropy. r²SCAN has no unique form for spins that can tilt. On 60 random magnets with small cells, in the DFT code but with older PAW data and coarser k-meshes, the spin–orbit part in its multicollinear form, which we trust less, differed from the projected form's by a median of 21%, and had the other sign for 6. In the projected form, second variation came within 10% of self-consistent runs for 56 of the 58 of those that had both."}, "notes": ["These values belong to the calculated collinear order, which may well not be the real one, and another order would have others.", "With so heavy an element, second variation can be a third off a self-consistent result.", "The anisotropy is for 0 K, and includes the dipolar energy. We haven't tested the orbital moments against measurements.", "The remaining notes are on the crystal's structure and ground state.", "Nearly all the compounds of Ra from which the hull is built are copies of like elements' compounds, so a missing competing phase is likelier than usual.", "In our tests on oxides of divalent Mn or Ni, the gap in r²SCAN with a U was mostly too narrow, by up to 1.8 eV.", "r²SCAN+U can choose the wrong magnetic order, or give one to a crystal that really has none."], "structure": {"cell": {"a": 4.971, "c": 10.152}, "sites": [["Ra", "2b", 0, 0, 0], ["Mn", "2c", "1/3", "2/3", 0.25], ["C", "2d", "2/3", "1/3", 0.25], ["O", "6h", 0.378, 0.124, 0.25], ["F", "4f", "1/3", "2/3", 0.0474]], "relaxed_in": "r²SCAN+U (U = 1.7 eV on Mn)", "starting_structure": "a guess, made by putting other elements into another crystal's structure, with its cell estimated from like compounds, by learned potentials and a fit to DFT's volumes"}, "values": {"anisotropy_constant_MJ_per_m3": 0.059, "anisotropy_energy_meV_per_magnetic_atom": 0.04, "easy_axis": "c", "hard_axis": "[120]", "direction_is_clear_of_the_known_error": false, "orbital_moments_μB": {"spins along c": {"Mn": 0.001}, "spins along a": {"Mn": 0.002}}}, "ground_state": {"method": "r²SCAN+U", "program": "dft", "energy_above_hull_meV_per_atom": 0, "magnetic_order": "antiferromagnetic"}, "notes_on_the_results": {"notes": ["In the calculated order, spins are opposed in 2/3 of the Mn–Mn pairs at 4.97 Å and in 1/3 at 5.83 Å. The real crystal's pattern can be another.", "Spin–orbit coupling is added to the collinear state by second variation. In r²SCAN the spin moments within atomic spheres are Mn ±4.13, F ±0.04 μB. This calculation leaves out the U, so its moments and gap differ from the ground state's. Without spin–orbit coupling, and on a rough k-mesh, the gap is about 3.7 eV.", "The easiest direction comes out as c. Spins along a cost 0.040 meV per magnetic atom more, and along [120], the hardest, 0.106. The barrier between the first two is K = 0.059 MJ/m³. K is less than semilocal functionals usually miss by in an insulator, so which direction is easier isn't settled. The order has less symmetry than the crystal, and this is for the domain whose spins are reversed by the shortest step along [110] and kept by that along a.", "In meV per magnetic atom, the energy along a less that along c is made of +0.0390 from spin–orbit coupling in second variation and +0.0013 from the dipolar fields between the atoms (without a sample's shape). Half the change in each element's spin–orbit energy is Ra +0.0020, Mn +0.0638, C −0.0003, O −0.0007, F −0.0249. That splits what two elements cause together equally between them, and would add up to the first part if second order were exact.", "Orbital moments are means over a site's atoms, projected on orthogonalised (Löwdin) atomic orbitals, in second variation, and positive where parallel to the atom's spin.", "The dipolar part is summed over the spin density of the run without spin–orbit coupling. It leaves out each atom's field on itself, taking an atom to be all the points that lie nearest to it. With touching spheres as the atoms, it would be −0.0139 meV per magnetic atom, in place of +0.0013.", "In its projected form, r²SCAN sees the spin density only along the direction that is being tested, so a tilt of the spins away from that direction has no exchange field.", "The finest k-mesh has 360 points, with a smearing of 0.05 eV. The directions are compared by their free energies at that smearing. The PAW data and the cutoff, of 627 eV, are the defaults of the DFT code."]}, "run_times": {"this_property": ["r²SCAN single point (32 atoms, 45 k-points, spin-polarised): 45 s on 8 vCPUs (Intel Xeon).", "NumPy and SciPy, dipolar sum over the spin density: 23 s on 8 vCPUs (Intel Xeon).", "r²SCAN single point with force-theorem magnetic anisotropy, continued from the converged state (32 atoms, 45 k-points, 360-point k-mesh for the non-self-consistent bands, spin-polarised): 12 min on 8 vCPUs (Intel Xeon).", "Together these used 1.8 vCPU-hours."]}}